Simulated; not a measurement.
{"formula": "Sr5In2Sn", "space_group": "I4/mcm", "property": "relaxed structure and formation energy", "method": {"name": "r²SCAN", "program": "dft", "known_error": "On alloys and other crystals with few anions or none in our tests, it missed measured formation enthalpies by 0.05 eV per atom and volumes by 1.5% on average. Its competing phases and elements may have used any of our builds. Put on one zero, their energies agreed within 0.13 meV per atom in nine of ten, but about one magnetic run in fifty ended in another state."}, "notes": ["A learned potential took the relaxation's first steps, and DFT finished it. No distortion of lower symmetry was looked for, except any that an order of spins or orbitals brings, so the crystal may be unstable against one.", "The values with spin–orbit coupling rest on a further run, with no atom moved and the spins started along c. All the others leave it out.", "The hull is built from a list of measured and predicted phases of these elements, in the same method. Most of those were relaxed by a learned potential and then loosely by DFT, which in a few left the potential's cell as it was.", "The states at the Fermi level are averaged over about 0.1 eV.", "A label such as Sr1 counts that element's sites, in the structure's order.", "The formation energy is relative to fcc Sr (ferromagnetic in r²SCAN, unlike the real metal; the moments lower that metal by about 8 meV per Sr atom), tetragonal In and grey Sn.", "Our list of phases has no other structure of this formula, so none was compared.", "r²SCAN puts grey tin, the reference for Sn, about 0.1 eV per atom too far below white tin, the metal (against the real difference in Mehl et al., arXiv:2010.07168). So a metal's formation energy can be about 0.1 eV too high for each Sn atom, as our fit to measured intermetallics also finds, with a wide scatter. That changes its energy above the hull only where elemental Sn is a competing phase."], "caution": "Some of these results are doubtful; see the notes after them.", "structure": {"cell": {"a": 8.726, "c": 16.307}, "sites": [["Sr", "4c", 0, 0, 0], ["Sr", "16l", 0.1785, 0.6785, 0.1442], ["In", "8h", 0.386, 0.886, 0], ["Sn", "4a", 0, 0, 0.25]], "relaxed_in": "r²SCAN", "before_relaxation": {"source": "a calculated one from the Alexandria database", "space_group": "I4/mcm", "cell": {"a": 8.747, "c": 16.296}, "sites": [["Sr", "4c", 0, 0, 0], ["Sr", "16l", 0.1763, 0.6763, 0.1454], ["In", "8h", 0.3836, 0.8836, 0], ["Sn", "4a", 0, 0, 0.25]]}}, "values": {"formation_energy_eV_per_atom": -0.548, "energy_above_hull_meV_per_atom": 37, "cohesive_energy_eV_per_atom": 2.68, "band_gap_eV": 0.0, "states_at_fermi_level_per_eV_per_atom": 0.65, "unenhanced_sommerfeld_coefficient_mJ_per_K2_per_mol_of_atoms": 1.53, "density_g_per_cm3": 4.21, "volume_Å3_per_atom": 38.8, "magnetic_order": "ferromagnetic", "kind_of_order_is_decided_in_this_method": false, "net_moment_μB_per_formula_unit": 1.27, "formation_energy_with_spin_orbit_eV_per_atom": -0.552, "band_gap_with_spin_orbit_eV": 0.0, "states_at_fermi_level_with_spin_orbit_per_eV_per_atom": 0.7, "dimensions_of_bonding": 3, "is_polar": false, "nearest_neighbours_Å": {"In–In": 2.81, "Sr–In": 3.48, "Sr–Sn": 3.64}, "neighbours": {"Sr1": "4 In at 3.51 Å, 8 Sr at 3.98 Å and 2 Sn at 4.08 Å", "Sr2": "3 In (1 at 3.48 and 2 at 3.52 Å), 2 Sn at 3.64 Å and 4 Sr (1 at 3.88, 2 at 3.98 and 1 at 4.40 Å)", "In": "1 In at 2.81 Å and 8 Sr (2 at 3.48, 2 at 3.51 and 4 at 3.52 Å)", "Sn": "10 Sr (8 at 3.64 and 2 at 4.08 Å)"}, "lowest_mixture_of_other_formulas": [{"formula": "Sr3In2", "space_group": "C2/c", "share_of_atoms": 0.625, "formation_energy_eV_per_atom": -0.484, "structure_is_by_analogy": true}, {"formula": "Sr2Sn", "space_group": "Pnma", "share_of_atoms": 0.375, "formation_energy_eV_per_atom": -0.753, "structure_is_from": "the Materials Project"}], "energy_above_that_mixture_meV_per_atom": 37}, "notes_on_the_results": {"notes": ["The relaxed crystal is itself among the listed phases, one from Alexandria.", "The magnetic order is undecided, since a rougher run with opposed spins, which are slight within the atomic spheres, ended near or below parallel spins and wasn't followed up. DFT often gives a metal weak moments that the real one lacks, so this one's may not be real."]}, "run_times": {"relaxation_and_ground_state": ["The learned potential PET-MAD, first guess at the structure, which DFT may not use (16 atoms): 12 s on 4 vCPUs (AMD EPYC).", "r²SCAN single point, 3 runs (16 atoms): from 12 s (75 k-points, light settings) to 26 s (4×4×4 k-mesh, spin-polarised, light settings) on 4 vCPUs (AMD EPYC), summing to 62 s.", "r²SCAN single point, 7 runs (spin-polarised, light settings): from 10 s to 2.0 min (both of those: 16 atoms, 75 k-points) on 16 vCPUs (AMD EPYC), summing to 4.7 min.", "r²SCAN relaxation, 4 runs (16 atoms): from 12 s (147 k-points, 2 steps) to 31 s (75 k-points, spin-polarised, 5 steps) on 16 vCPUs (AMD EPYC), summing to 81 s.", "r²SCAN single point with band energies (16 atoms, 147 k-points, bands at 61 k-points, spin-polarised): 45 s on 16 vCPUs (AMD EPYC).", "r²SCAN single point with density of states (16 atoms, 32 k-points, 256-point k-mesh for the density of states, spin-polarised): 24 s on 16 vCPUs (AMD EPYC).", "r²SCAN+SOC single point with density of states (16 atoms, 32 k-points, 256-point k-mesh for the density of states): 60 s on 16 vCPUs (AMD EPYC).", "Together these used 2.3 vCPU-hours."]}}